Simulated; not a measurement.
{"formula": "YSc2In", "space_group": "P4/mmm", "property": "a calculation that gave no result", "of": {"calculation": "magnetocrystalline anisotropy", "settings": {"functional": "r2SCAN", "self-consistent": false}}, "method": {"name": "magnetocrystalline anisotropy, for the crystal as relaxed in r²SCAN", "program": "dft"}, "notes": ["The remaining notes are on the crystal's structure and ground state.", "r²SCAN can give a metal moments that are too large, or that the real one lacks, and can choose the wrong order."], "structure": {"cell": {"a": 4.639, "c": 4.68}, "sites": [["Y", "1a", 0, 0, 0], ["Sc", "2e", 0, 0.5, 0.5], ["In", "1c", 0.5, 0.5, 0]], "relaxed_in": "r²SCAN", "starting_structure": "a calculated one from the Alexandria database"}, "ground_state": {"method": "r²SCAN", "program": "dft", "energy_above_hull_meV_per_atom": 42, "magnetic_order": "ferromagnetic"}, "notes_on_the_results": {"notes": ["The anisotropy is not settled, since the spins' response to spin–orbit coupling could not be solved."]}, "run_times": {"this_calculation": ["r²SCAN single point with force-theorem magnetic anisotropy, stopped by an error (4 atoms, 384 k-points, spin-polarised): 13 s on 16 vCPUs (AMD EPYC)."]}}